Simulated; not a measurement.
{"formula": "Ca5SeS4", "space_group": "C2/m", "property": "point defect", "of": {"defect": "interstitial S"}, "method": {"name": "r²SCAN supercell at one k-point, searched from several starting structures in PBEsol, corrected for its size, and set against HSE06's band edges", "program": "VASP 6.6.1, with our DFT code for the band edges and the permittivity, and pydefect 0.10.1 for the correction"}, "notes": ["Charges from +2 to −2 were calculated, in a supercell of 50 atoms whose images lie 10.0 Å apart. There, at one mean-value k-point, away from Γ, VASP relaxed 17 defect structures with PBEsol, and then, with r²SCAN, the best at each charge that the defect held. A relaxation stops, often at its first step in the second functional, once it is predicted to gain under 4 meV more in the first or 8 meV in the second, and that gain is counted. One that runs out of steps may have up to 50 meV left. The size correction (after Kumagai and Oba) uses a static permittivity of 10.9 to 11.0 by axis.", "The remaining notes are on the crystal's structure and ground state.", "The gap in r²SCAN is typically 20 to 30% too narrow, by our tests."], "structure": {"cell": {"a": 13.471, "b": 4.06, "c": 9.952, "beta": 119.5}, "sites": [["Ca", "2a", 0, 0, 0], ["Ca", "4i", 0.2022, 0, 0.805], ["Ca", "4i", 0.3968, 0, 0.6038], ["Se", "2c", 0, 0, 0.5], ["S", "4i", 0.2004, 0, 0.298], ["S", "4i", 0.4006, 0, 0.0993]], "relaxed_in": "r²SCAN", "starting_structure": "a calculated one from the Alexandria database"}, "values": {"host_band_gap_eV": 3.23, "stable_charges": [2, 1, 0, -2], "transition_levels": [{"charges": "+2/+1", "above_valence_band_eV": 0.09, "below_conduction_band_eV": 3.14}, {"charges": "+1/0", "above_valence_band_eV": 0.28, "below_conduction_band_eV": 2.96}, {"charges": "0/-2", "above_valence_band_eV": 3.06, "below_conduction_band_eV": 0.17}], "formation_energy_with_fermi_level_at_valence_band_top_eV": {"+2": 1.88, "+1": 1.97, "0": 2.24, "-1": 5.61, "-2": 8.37}, "formation_energy_with_fermi_level_in_mid_gap_eV": 2.24, "growth_for_these_energies": {"favours_the_defect": "most", "chemical_potentials_from_elements_at_0_K_eV": {"S": -0.27}, "in_equilibrium_with": ["the phases into which the crystal would decompose, in its place", "elemental Se", "solid CaS from the Materials Project", "solid CaSe from the Materials Project"]}, "opposite_growth": {"chemical_potentials_from_elements_at_0_K_eV": {"S": -4.92}, "in_equilibrium_with": ["the phases into which the crystal would decompose, in its place", "elemental Ca", "solid CaS from the Materials Project"], "adds_to_formation_energy_eV": 4.65}, "unpaired_electrons": {"+2": null, "+1": 1, "0": 0, "-2": 0}, "capture_of_a_carrier": {"charge_before": -2, "captures": "hole", "zero_phonon_line_eV": 2.75, "relaxation_energy_eV": 1.24, "mean_phonon_energy_meV": 24, "huang_rhys_factor": 51.8, "classical_barrier_to_nonradiative_capture_eV": 0.46, "emission_peak_if_radiative_eV": 1.51, "emission_width_at_300_K_eV": 0.62}}, "ground_state": {"method": "r²SCAN", "program": "our DFT code", "energy_above_hull_meV_per_atom": 6, "magnetic_order": "none"}, "notes_on_the_results": {"notes": ["Aligned by the mean electrostatic potential, HSE06's valence-band top lies 0.36 eV below r²SCAN's, and its conduction-band bottom 0.21 eV above r²SCAN's, whose gap is 2.66 eV with the supercell's settings. Unless it is said below, a deep level stays put while those edges move, so its depth changes by that edge's shift.", "The level (0/−2) takes more than one electron at once (negative U), and there the charge −1 lies 0.31 eV higher.", "At a charge of −2, it has 4 Ca at 2.53 Å and 4 S at 2.96 to 2.99 Å. At a charge of 0, it has 1 S at 2.07 Å, and one S atom has moved 1.0 Å away from it. At a charge of +1, with one unpaired electron and 73% of the atoms' spin on one S and two Se, it has 1 Se at 2.19 Å and 2 Ca at 2.60 Å, and one Se atom has moved 0.8 Å away from it. At a charge of +2, it has 2 Se at 2.40 Å, 1 S at 2.44 Å and 1 Ca at 2.56 Å, and one Ca atom has moved 0.7 Å away from it.", "These energies put the crystal 6 meV per atom above its competing phases of other formulas, which is within the functional's error, so it is taken as level with them, which narrows the chemical potentials' range or fixes them. From its element at 0 K, whatever else that would form, it costs 0.27 eV less.", "At a charge of −2 the defect can capture a hole from the valence-band top, which frees 2.75 eV. The atoms then move, by 7.2 amu^½ Å in mass-weighted distance, and give 1.24 eV to phonons, so the emission peaks at 1.51 eV. Of that relaxation, 0.27 eV is the correction for the cell's size, mostly for the ions' polarisation beyond it. The motion and its forces are only those within the cell. By the forces that set off that motion, the phonons' mean energy is 24 meV, and so the Huang–Rhys factor is 52. That makes the band 0.41 eV wide at half its height in the cold, and 0.62 eV at 300 K. The two states' parabolas cross 0.46 eV up, which is the classical barrier to capture without light. Any error in HSE06's gap passes into these energies. This capture is at the level (−1/−2), 2.75 eV above the valence-band top and 0.48 eV below the conduction-band bottom. That isn't among the levels above, since the state at a charge of −1 misses being stable by 0.31 eV where it comes nearest. In that state, with one unpaired electron and 77% of the atoms' spin on two S, it has 2 S at 2.49 to 2.84 Å and 4 Ca at 2.51 to 3.03 Å, and one S atom has moved 0.7 Å away from it. Stiff modes rule the phonons' mean energy, so the Huang–Rhys factor is a lower bound. In our tests in GaN, this method's emission peaks were 0.15 to 0.9 eV too low.", "The spin isn't settled, since with two unpaired electrons the charge of +2 lies only about 0.12 eV higher than with none. That near the valence-band top, and at so high a charge, (+2/+1) may not lie in the gap at all, given the error of the correction for the cell's size. That near the conduction-band bottom, and at so high a charge, (0/−2) may not lie in the gap at all, given the error of the correction for the cell's size.", "The level (+2/+1) lies inside r²SCAN's own valence band, and would leave the gap if it moved with that edge to HSE06's. The level (+1/0) lies inside r²SCAN's own valence band, and would leave the gap if it moved with that edge to HSE06's. The level (0/−2) lies inside r²SCAN's own conduction band, and would leave the gap if it moved with that edge to HSE06's. The charge +1 is stable by only 0.09 eV, which is within this method's error, so it may not be stable at all. Each charge's spin was chosen at a k-point that splits degenerate levels, and in PBEsol unless another came close there, so a higher one may be the true one. Only its likeliest places were calculated, so a lower one may have been missed. Only the nearest neighbours are listed, so longer bonds may be left out. HSE06 often makes so wide a gap too narrow, by a few tenths of an eV or, in the widest, by over 2 eV, so levels may lie further from one edge or both than is given, and one just inside the true gap may be missed. The edges' error also passes into the formation energies of charged states, and of those with a shallow or localised carrier."], "on_the_method": {"known_error": "This sort of defect wasn't checked systematically, but donors' levels deeper than 0.1 eV were 0.4 eV from measured ones on average, and anion vacancies' 0.6 eV; formation energies were 0.5 eV off for Schottky and Frenkel pairs, nearly all in halides, and a like calculation of neutral oxygen vacancies was 0.8 eV off."}}, "run_times": {"this_property": ["Our DFT code, r²SCAN single point (10 atoms, 48 k-points): 5 s on 4 vCPUs (AMD EPYC).", "Our DFT code, HSE06 single point with band energies (10 atoms, 54 k-points, bands at 2 k-points): 95 s on 16 vCPUs (AMD EPYC).", "Our DFT code, r²SCAN single point with band energies (10 atoms, 108 k-points, bands at 4 k-points): 15 s on 4 vCPUs (AMD EPYC).", "Our DFT code, r²SCAN DFPT Γ-point phonons, permittivity and Born charges with their ground state (10 atoms, 48 k-points, further k-points of its own for the field's response): 38 s on 16 vCPUs (AMD EPYC).", "pydefect, finite-size charge corrections, 26 runs: 2 to 4 s each on 4 vCPUs (Intel Xeon), summing to 64 s.", "Its runs, timed or not, include those on the perfect crystal, and any on an element, but not those behind its hull of competing phases."]}}